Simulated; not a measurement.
{"formula": "TiMnSi2", "space_group": "Pbam", "property": "surface energy and work function", "of": {"face": "(1 1 0)", "termination": "2 Si, with 2 Ti at 0.28 Å beneath it as cut"}, "method": {"name": "r²SCAN on a slab", "program": "dft", "known_error": "In our r²SCAN tests on four faces of Fe and Ni, work functions were 0.25 to 1.0 eV too low, and Fe's mean surface energy matched measurement; other magnets' are untested."}, "notes": ["The slab was started in the crystal's magnetic order, and no other was tried at the face.", "The surface stress is rough: in our test on one face of a metal, it went from 0.8 to 1.9 N/m with the mesh and the thickness.", "The moments are sizes, for each element's outermost atoms, however deep those lie. Each is within a sphere whose radius is about 0.4 of its atom's shortest bond, so a change in that bond at the face changes the value by that alone.", "The cut breaks 24.2 Ti–Si (2.59 to 2.81 Å), 12.1 Ti–Mn (2.88 to 2.93 Å), 8.1 Ti–Ti (3.08 to 3.19 Å), 4.0 Mn–Si (2.36 Å) and 4.0 Si–Si (2.36 to 2.44 Å) bonds per nm², for the two new faces together.", "The slab is bare and stoichiometric. A learned potential (PET-OMat) chose its cut and starting positions, from which r²SCAN relaxed it. A reconstruction may have been missed, and no other thickness was tried.", "The remaining notes are on the crystal's structure and ground state.", "r²SCAN can give a metal moments that are too large, or that the real one lacks, and can choose the wrong order."], "values": {"surface_energy_J_per_m2": 1.85, "work_function_eV": 4.16, "tensile_surface_stress_averaged_over_directions_N_per_m": 1.5, "outer_atoms_move_out_from_slab_middle_A": {"Si": {"least": -0.43, "greatest": 0.1}}, "moment_within_spheres_of_topmost_atoms_μB": {"Mn": 3.14}, "their_moment_within_spheres_in_the_crystal_μB": {"Mn": 1.72}}, "structure": {"cell": {"a": 8.632, "b": 9.464, "c": 7.739}, "sites": [["Ti", "4g", 0.1683, 0.1802, 0], ["Ti", "8i", 0.1712, 0.4538, 0.2407], ["Mn", "4e", 0, 0, 0.2433], ["Mn", "8i", 0.0847, 0.7481, 0.2469], ["Si", "4g", 0.0385, 0.6198, 0], ["Si", "4g", 0.1292, 0.8972, 0], ["Si", "4h", 0.0411, 0.6232, 0.5], ["Si", "4h", 0.1223, 0.902, 0.5], ["Si", "8i", 0.1677, 0.1824, 0.3475]], "relaxed_in": "r²SCAN", "starting_structure": "a calculated one from the Materials Project", "slab": {"atoms": 96, "thickness_A": 12.8, "surface_cell": {"a": 7.74, "b": 12.81, "gamma": 90.0}}}, "ground_state": {"method": "r²SCAN", "program": "dft", "energy_above_hull_meV_per_atom": 0, "magnetic_order": "antiferromagnetic"}, "run_times": {"this_property": ["The learned potential PET-OMat, first guess at the structure, which DFT may not use (48 atoms): 16 s on 4 vCPUs (AMD EPYC).", "The learned potential PET-OMat, screening and relaxations of candidate slabs, 4 runs: from 65 s (at most 96 atoms, 1 face) to 4.8 min (at most 160 atoms, 6 faces) on 16 vCPUs (AMD EPYC), summing to 12 min.", "r²SCAN relaxation in a fixed cell, 4 runs (96 atoms, spin-polarised, cell with vacuum): from 7.0 min (15 k-points, 8 steps) to 12 min (25 k-points, 7 steps) on 16 vCPUs (AMD EPYC), summing to 38 min.", "r²SCAN single point, 7 runs (spin-polarised): from 2.5 min (48 atoms, 7×7×7 k-mesh) to 13 min (96 atoms, 49 k-points, cell with vacuum) on 16 vCPUs (AMD EPYC), summing to 48 min.", "Together these used 26 vCPU-hours.", "These runs were for 4 cuts of its faces together."]}}